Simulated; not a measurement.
{"formula": "Ba2MnNbO6", "space_group": "I4/mmm", "property": "relaxed structure and formation energy", "method": {"name": "r²SCAN+U (U = 1.7 eV on Mn)", "program": "dft", "known_error": "On oxides and halides with a U in our tests, it missed measured formation enthalpies by 0.03 eV per atom and volumes by 1% on average. Its competing phases and elements may have used any of our builds. Put on one zero, their energies agreed within 0.13 meV per atom in nine of ten, but about one magnetic run in fifty ended in another state."}, "notes": ["A learned potential took the relaxation's first steps, and DFT finished it. No distortion of lower symmetry was looked for, except any that an order of spins or orbitals brings, so the crystal may be unstable against one.", "The hull is built from a list of measured and predicted phases of these elements, in the same method. Most of those were relaxed by a learned potential and then loosely by DFT, which in a few left the potential's cell as it was.", "The energies of the metals with a U, and of O₂, F₂ and Cl₂, each have a shift that is fitted to measured formation enthalpies.", "A label such as O1 counts that element's sites, in the structure's order.", "The formation energy is relative to bcc Ba, Mn's fitted energy, bcc Nb and O₂'s fitted energy.", "The relaxed crystal is itself among the listed phases, one from the Materials Project.", "Its gap is called direct or indirect in the zone of the magnetic cell, which is twice as large as the crystal's primitive cell and folds its bands.", "In our tests on oxides, the gap in r²SCAN with a U missed measured ones by 0.5 eV on average, and was about as often too wide as too narrow.", "r²SCAN+U can choose the wrong magnetic order, or give one to a crystal that really has none.", "With a U, an order of the d orbitals can distort a crystal far more than it really does."], "caution": "Some of these results are doubtful; see the notes after them.", "values": {"formation_energy_eV_per_atom": -3.006, "energy_above_hull_meV_per_atom": 1, "band_gap_eV": 0.99, "gap_is_direct": false, "least_direct_gap_eV": 1.31, "density_g_per_cm3": 6.4, "volume_Å3_per_atom": 13.46, "magnetic_order": "antiferromagnetic", "kind_of_order_is_decided_in_this_method": true, "net_moment_μB_per_formula_unit": 0.0, "dimensions_of_bonding": 3, "is_polar": false, "nearest_neighbours_Å": {"Mn–O": 1.95, "Nb–O": 1.97, "Ba–O": 2.81}, "neighbours": {"Ba": "12 O (4 at 2.81 and 8 at 2.92 Å) [BaO₁₂ cuboctahedron]", "Mn": "6 O (4 at 1.95 and 2 at 2.33 Å) [MnO₆ octahedron, uneven bonds]", "Nb": "6 O (2 at 1.97 and 4 at 2.01 Å) [NbO₆ octahedron]", "O1": "1 Nb at 1.97 Å, 1 Mn at 2.33 Å (Nb–O–Mn 180°) and 4 Ba at 2.81 Å", "O2": "1 Mn at 1.95 Å, 1 Nb at 2.01 Å (Mn–O–Nb 180°) and 4 Ba at 2.92 Å"}, "shortest_distances_of_other_pairs_Å": {"Ba–Mn": 3.53, "Ba–Nb": 3.53, "Ba–Ba": 3.96, "Mn–Nb": 3.96}, "lowest_mixture_of_other_formulas": [{"formula": "Ba3MnNb2O9", "space_group": "P-3m1", "share_of_atoms": 0.75, "formation_energy_eV_per_atom": -3.163}, {"formula": "BaMnO3", "space_group": "P6_3mc", "share_of_atoms": 0.25, "formation_energy_eV_per_atom": -2.539, "structure_is_from": "the Materials Project"}], "energy_above_that_mixture_meV_per_atom": 1}, "structure": {"cell": {"a": 5.599, "c": 8.59}, "sites": [["Ba", "4d", 0, 0.5, 0.25], ["Mn", "2a", 0, 0, 0], ["Nb", "2b", 0, 0, 0.5], ["O", "4e", 0, 0, 0.2709], ["O", "8h", 0.2457, 0.2457, 0]], "relaxed_in": "r²SCAN+U (U = 1.7 eV on Mn)", "before_relaxation": {"source": "a calculated one from the Materials Project", "space_group": "Fm-3m", "cell": {"a": 8.236}, "sites": [["Ba", "8c", 0.25, 0.25, 0.25], ["Mn", "4a", 0, 0, 0], ["Nb", "4b", 0.5, 0.5, 0.5], ["O", "24e", 0.2536, 0, 0]]}}, "notes_on_the_results": {"notes": ["The crystal's relaxation began in space group Fm-3m with 10 atoms in the primitive cell, and didn't keep that symmetry.", "Through its 12 O, Ba shares faces with 6 Ba, 4 Mn and 4 Nb, and corners with 12 Ba. Through its 6 O, Mn shares faces with 8 Ba, and corners with 6 Nb. Through its 6 O, Nb shares faces with 8 Ba, and corners with 6 Mn.", "Another structure of this formula, one from the Materials Project in space group Pnma, lies 1 meV per atom below the crystal, which counts as a tie, and has nearly the same volume.", "Occupations of the d shells' natural orbitals, out of 1 for each spin, with U = 1.7 eV on Mn: Mn, majority 0.99 × 3, 0.98, 0.44 and minority 0.24, 0.13, 0.10, 0.08, 0.07.", "The electrons with a U may settle in several states, and this is the lowest that a search found in this cell. The orbitals with a U have less symmetry than the starting structure, and the atoms were free to follow."]}, "run_times": {"relaxation_and_ground_state": ["The learned potential PET-OMat, first guess at the structure, which DFT may not use (10 atoms): 9 s on 4 vCPUs (AMD EPYC).", "r²SCAN+U single point (10 atoms, 4×4×4 k-mesh, spin-polarised): 8 s on 4 vCPUs (Intel Xeon).", "r²SCAN+U search for the lowest filling of the orbitals, 3 runs (spin-polarised, light settings): from 13 s to 33 s (both of those: 10 atoms, 16 k-points) on 4 vCPUs (Intel Xeon), summing to 61 s.", "r²SCAN+U single point, 15 runs (spin-polarised): from 7 s (10 atoms, 4×4×4 k-mesh) to 49 s (10 atoms, 9×9×9 k-mesh) on 4 vCPUs, summing to 4.7 min.", "r²SCAN+U single point, 8 runs (spin-polarised): from 11 s (20 atoms, 108 k-points, light settings) to 34 s (20 atoms, 64 k-points, light settings) on 16 vCPUs, summing to 2.5 min.", "r²SCAN+U relaxation, 6 runs (spin-polarised): from 12 s (10 atoms, 7×7×7 k-mesh, 5 steps) to 81 s (20 atoms, 192 k-points, 4 steps) on 16 vCPUs, summing to 3.0 min.", "r²SCAN+U single point with band energies, 3 runs (20 atoms, 192 k-points, spin-polarised): from 32 s (bands at 45 k-points) to 2.7 min (bands at 259 k-points) on 16 vCPUs, summing to 4.0 min.", "Together these used 2.9 vCPU-hours."]}}